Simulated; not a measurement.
{"formula": "Li2Mg2PdAuGa2", "space_group": "P-4m2", "property": "relaxed structure and formation energy", "method": {"name": "r²SCAN", "program": "dft", "known_error": "On alloys and other crystals with few anions or none in our tests, it missed measured formation enthalpies by 0.05 eV per atom and volumes by 1.5% on average. Its competing phases and elements may have used any of our builds. Put on one zero, their energies agreed within 0.13 meV per atom in nine of ten, but about one magnetic run in fifty ended in another state."}, "notes": ["A learned potential took the relaxation's first steps, and DFT finished it. No distortion of lower symmetry was looked for, except any that an order of spins or orbitals brings, so the crystal may be unstable against one.", "The values with spin–orbit coupling rest on a further run, with no atom moved. All the others leave it out.", "The hull is built from a list of measured and predicted phases of these elements, in the same method. Most of those were relaxed by a learned potential and then loosely by DFT, which in a few left the potential's cell as it was.", "In our tests the cohesive energies of 22 transition metals missed by 0.4 eV per atom on average, and a compound carries its elements' errors in proportion.", "The states at the Fermi level are averaged over about 0.1 eV.", "A label such as Li1 counts that element's sites, in the structure's order.", "Our list of phases has no other structure of this formula, so none was compared."], "structure": {"cell": {"a": 4.433, "c": 6.299}, "sites": [["Li", "1a", 0, 0, 0], ["Li", "1c", 0.5, 0.5, 0.5], ["Mg", "2g", 0, 0.5, 0.2445], ["Pd", "1b", 0.5, 0.5, 0], ["Au", "1d", 0, 0, 0.5], ["Ga", "2g", 0, 0.5, 0.7623]], "relaxed_in": "r²SCAN", "before_relaxation": {"source": "a calculated one from the Open Quantum Materials Database", "space_group": "P-4m2", "cell": {"a": 4.462, "c": 6.335}, "sites": [["Li", "1a", 0, 0, 0], ["Li", "1c", 0.5, 0.5, 0.5], ["Mg", "2g", 0, 0.5, 0.2432], ["Pd", "1b", 0.5, 0.5, 0], ["Au", "1d", 0, 0, 0.5], ["Ga", "2g", 0, 0.5, 0.7623]]}}, "values": {"formation_energy_eV_per_atom": -0.532, "energy_above_hull_meV_per_atom": 7, "cohesive_energy_eV_per_atom": 3.0, "band_gap_eV": 0.0, "states_at_fermi_level_per_eV_per_atom": 0.27, "unenhanced_sommerfeld_coefficient_mJ_per_K2_per_mol_of_atoms": 0.64, "density_g_per_cm3": 6.78, "volume_Å3_per_atom": 15.48, "magnetic_order": "none", "formation_energy_with_spin_orbit_eV_per_atom": -0.541, "band_gap_with_spin_orbit_eV": 0.0, "states_at_fermi_level_with_spin_orbit_per_eV_per_atom": 0.27, "dimensions_of_bonding": 3, "is_polar": false, "nearest_neighbours_Å": {"Li–Ga": 2.67, "Pd–Ga": 2.67, "Li–Mg": 2.7, "Mg–Au": 2.74}, "neighbours": {"Li1": "4 Ga at 2.67 Å, 4 Mg at 2.70 Å, 4 Pd at 3.13 Å and 2 Au at 3.15 Å", "Li2": "4 Mg at 2.74 Å, 4 Ga at 2.76 Å, 4 Au at 3.13 Å and 2 Pd at 3.15 Å", "Mg": "4 Li (2 at 2.70 and 2 at 2.74 Å), 2 Pd at 2.70 Å, 2 Au at 2.74 Å and 5 Ga (1 at 3.04 and 4 at 3.14 Å)", "Pd": "4 Ga at 2.67 Å, 4 Mg at 2.70 Å and 6 Li (4 at 3.13 and 2 at 3.15 Å)", "Au": "4 Mg at 2.74 Å, 4 Ga at 2.76 Å and 6 Li (4 at 3.13 and 2 at 3.15 Å)", "Ga": "4 Li (2 at 2.67 and 2 at 2.76 Å), 2 Pd at 2.67 Å, 2 Au at 2.76 Å and 5 Mg (1 at 3.04 and 4 at 3.14 Å)"}, "lowest_mixture_of_other_formulas": [{"formula": "Li4AuGa3", "space_group": "P-4m2", "share_of_atoms": 0.5, "formation_energy_eV_per_atom": -0.473, "structure_is_from": "OQMD"}, {"formula": "Mg4PdAu2", "space_group": "R-3m", "share_of_atoms": 0.219, "formation_energy_eV_per_atom": -0.615, "structure_is_from": "Alexandria"}, {"formula": "Mg3Pd2Ga", "space_group": "Fd-3m", "share_of_atoms": 0.188, "formation_energy_eV_per_atom": -0.602, "structure_is_by_analogy": true}, {"formula": "MgPdGa", "space_group": "Pnma", "share_of_atoms": 0.094, "formation_energy_eV_per_atom": -0.594, "structure_is_by_analogy": true}], "energy_above_that_mixture_meV_per_atom": 7}, "notes_on_the_results": {"notes": ["The formation energy is relative to bcc Li, hcp Mg, fcc Pd (ferromagnetic in r²SCAN, unlike the real metal; the moments lower that metal by about 10 meV per Pd atom), fcc Au and α-Ga.", "No moments survive from a start with parallel spins."]}, "run_times": {"relaxation_and_ground_state": ["The learned potential PET-MAD, first guess at the structure, which DFT may not use (8 atoms): 11 s on 4 vCPUs (AMD EPYC).", "r²SCAN single point, 4 runs (8 atoms): from 9 s (256 k-points, light settings) to 33 s (720 k-points) on 4 vCPUs, summing to 79 s.", "r²SCAN relaxation (8 atoms, 294 k-points, 4 steps): 17 s on 4 vCPUs (Intel Xeon).", "r²SCAN single point with band energies (8 atoms, 392 k-points, bands at 186 k-points): 27 s on 4 vCPUs (Intel Xeon).", "r²SCAN single point with density of states (8 atoms, 245 k-points, 1,960-point k-mesh for the density of states): 21 s on 4 vCPUs (Intel Xeon).", "r²SCAN+SOC single point with density of states (8 atoms, 245 k-points, 1,960-point k-mesh for the density of states): 30 s on 16 vCPUs (Intel Xeon).", "Together these used 18 vCPU-minutes."]}}